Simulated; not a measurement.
{"series": "Core levels after a step on several surfaces: HfCl₄ dissociates at its bond to Cl", "what_changes": "the surface", "about": "These values are gathered from the members' own records, and the series may have further members that aren't given here. A pair of members is compared in the methods that have both. The methods disagree on it if two put it in opposite orders, each by more than any stated margin, and it's otherwise too close to tell if one is within that margin. Signs are counted likewise. A percentage is null where the mean size is within the margin. Agreement between methods doesn't show that they're right.", "quantities": [{"quantity": "Hf 4f7/2 binding energy from the Fermi level, in eV", "methods_and_checks": ["Plane-wave PAW DFT in VASP 6.6.1, as the difference of total energies with and without a core hole, corrected on a surface for the hole's periodic images. Each functional takes the same structure, which r²SCAN+rVV10 in our DFT code relaxed, mostly from a learned potential's proposal. Each element's binding energies are tied to one measured line, so the functionals' agreement on their size shows little, and it's their changes between members that test them. The runs have a frozen core, and on our test molecules r²SCAN's 2p shifts of Al, Si, P and S were on average 6 to 7% larger than all-electron PySCF's, by up to 0.6 eV, and some metals' were off by as large a share or more. A small shift whose initial- and final-state parts nearly cancel can be off by a larger one. A member with unlike atoms of an element gives the sort that its note names. Unless the quantity names an element, that atom can be of another element from one member to the next, as the one that binds comes first. Outside metals each face has its own zero, its vacuum level, so a change of binding energy between faces includes that of their potentials, and spectra wouldn't show it as it stands. Members can differ in their site and coverage, and their own records have the known errors."], "members": [{"member": "Mo(110), with half a layer of O in threefold hollows (2×1)", "note": "4f7/2 of Hf in Cl3Hf, bonded to 3 Cl, and to 2 O and Mo of the surface; its own record has a doubt; its sort is unchecked against measurements", "r²SCAN": 16.31, "RPBE": 16.12, "PBEsol": 16.01}, {"member": "Ru(0001), with a quarter layer of O in hcp hollows (2×2)", "note": "4f7/2 of Hf in Cl3Hf, bonded to 3 Cl, and to O and Ru of the surface; its sort is unchecked against measurements", "r²SCAN": 15.61, "RPBE": 15.49, "PBEsol": 15.4}, {"member": "W(110), with half a layer of O in threefold hollows (2×1)", "note": "4f7/2 of Hf in Cl3Hf, bonded to 3 Cl, and to 2 O and W of the surface; its sort is unchecked against measurements", "r²SCAN": 16.39, "RPBE": 16.2, "PBEsol": 16.08}, {"member": "bare Al(111)", "note": "4f7/2 of Hf in Cl3Hf, bonded to 3 Cl, and to 3 Al of the surface; its sort is unchecked against measurements", "r²SCAN": 15.87, "RPBE": 15.76, "PBEsol": 15.69}, {"member": "bare Co(0001)", "note": "4f7/2 of Hf in Cl3Hf, bonded to 3 Cl, and to 2 Co of the surface; its sort is unchecked against measurements", "r²SCAN": 15.78, "RPBE": 15.63, "PBEsol": 15.54}, {"member": "bare Cu(111)", "note": "4f7/2 of Hf in Cl3Hf, bonded to 3 Cl, and to Cu of the surface; its sort is unchecked against measurements", "r²SCAN": 16.09, "RPBE": 15.96, "PBEsol": 15.88}, {"member": "bare Ir(111)", "note": "4f7/2 of Hf in Cl3Hf, bonded to 3 Cl, and to 3 Ir of the surface; its sort is unchecked against measurements", "r²SCAN": 15.61, "RPBE": 15.49, "PBEsol": 15.4}, {"member": "bare Mo(110)", "note": "4f7/2 of Hf in Cl3Hf, bonded to 3 Cl, and to 4 Mo of the surface; its sort is unchecked against measurements", "r²SCAN": 15.44, "RPBE": 15.37, "PBEsol": 15.31}, {"member": "bare Pt(111)", "note": "4f7/2 of Hf in Cl3Hf, bonded to 3 Cl, and to 3 Pt of the surface; its own record has a doubt; its sort is unchecked against measurements", "r²SCAN": 15.62, "RPBE": 15.49, "PBEsol": 15.38}, {"member": "bare Rh(111)", "note": "4f7/2 of Hf in Cl3Hf, bonded to 3 Cl, and to 3 Rh of the surface; its sort is unchecked against measurements", "r²SCAN": 15.58, "RPBE": 15.44}, {"member": "bare Ru(0001)", "note": "4f7/2 of Hf in Cl3Hf, bonded to 3 Cl, and to 3 Ru of the surface; its sort is unchecked against measurements", "r²SCAN": 15.61, "RPBE": 15.49, "PBEsol": 15.41}, {"member": "bare Ta(110)", "note": "4f7/2 of Hf in Cl3Hf, bonded to 3 Cl, and to 3 Ta of the surface; its sort is unchecked against measurements", "r²SCAN": 15.07, "RPBE": 15.01, "PBEsol": 14.98}, {"member": "bare TiN(100)", "note": "4f7/2 of Hf in Cl3Hf, bonded to 3 Cl, and to N of the surface; its own record has a doubt; its sort is unchecked against measurements", "r²SCAN": 15.93, "RPBE": 15.79, "PBEsol": 15.72}, {"member": "bare W(110)", "note": "4f7/2 of Hf in Cl3Hf, bonded to 3 Cl, and to 4 W of the surface; its sort is unchecked against measurements", "r²SCAN": 15.38, "RPBE": 15.31, "PBEsol": 15.25}], "agreement": {"margin": 0.1, "all methods": {"on_each_member's_sign": {"agree": 14, "disagree": 0}, "on_each_pair's_order": {"agree": 72, "disagree": 0, "too_close_to_tell": 19}}, "RPBE against r²SCAN": {"on_each_member's_sign": {"agree": 14, "disagree": 0}, "on_each_pair's_order": {"agree": 76, "disagree": 0, "too_close_to_tell": 15}, "mean_difference": -0.124, "mean_absolute_difference_as_percent_of_the_mean_size": 0.8, "mean_absolute_difference_in_changes_between_members_as_percent_of_their_mean_size": 10.9}, "PBEsol against r²SCAN": {"on_each_member's_sign": {"agree": 13, "disagree": 0}, "on_each_pair's_order": {"agree": 64, "disagree": 0, "too_close_to_tell": 14}, "mean_difference": -0.205, "mean_absolute_difference_as_percent_of_the_mean_size": 1.3, "mean_absolute_difference_in_changes_between_members_as_percent_of_their_mean_size": 16.7}}}, {"quantity": "Cl 2p3/2 binding energy from the Fermi level, in eV", "methods_and_checks": ["Plane-wave PAW DFT in VASP 6.6.1, as the difference of total energies with and without a core hole, corrected on a surface for the hole's periodic images. Each functional takes the same structure, which r²SCAN+rVV10 in our DFT code relaxed, mostly from a learned potential's proposal. Each element's binding energies are tied to one measured line, so the functionals' agreement on their size shows little, and it's their changes between members that test them. The runs have a frozen core, and on our test molecules r²SCAN's 2p shifts of Al, Si, P and S were on average 6 to 7% larger than all-electron PySCF's, by up to 0.6 eV, and some metals' were off by as large a share or more. A small shift whose initial- and final-state parts nearly cancel can be off by a larger one. A member with unlike atoms of an element gives the sort that its note names. Unless the quantity names an element, that atom can be of another element from one member to the next, as the one that binds comes first. Outside metals each face has its own zero, its vacuum level, so a change of binding energy between faces includes that of their potentials, and spectra wouldn't show it as it stands. Members can differ in their site and coverage, and their own records have the known errors."], "members": [{"member": "Mo(110), with half a layer of O in threefold hollows (2×1)", "note": "2p3/2 of Cl, bonded to 3 Mo of the surface; its own record has a doubt; its sort is unchecked against measurements", "r²SCAN": 198.94, "RPBE": 199.01, "PBEsol": 199.06}, {"member": "Ru(0001), with a quarter layer of O in hcp hollows (2×2)", "note": "2p3/2 of Cl, bonded to 3 Ru of the surface; its sort is unchecked against measurements", "r²SCAN": 198.47, "RPBE": 198.56, "PBEsol": 198.64}, {"member": "W(110), with half a layer of O in threefold hollows (2×1)", "note": "2p3/2 of Cl, bonded to 3 W of the surface; its sort is unchecked against measurements", "r²SCAN": 199.18, "RPBE": 199.25, "PBEsol": 199.28}, {"member": "bare Al(111)", "note": "2p3/2 of Cl, bonded to Al of the surface; its sort is unchecked against measurements", "r²SCAN": 197.99, "RPBE": 198.03, "PBEsol": 198.09}, {"member": "bare Co(0001)", "note": "2p3/2 of Cl, bonded to 3 Co of the surface; its sort is unchecked against measurements", "r²SCAN": 198.64, "RPBE": 198.66, "PBEsol": 198.7}, {"member": "bare Cu(111)", "note": "2p3/2 of Cl, bonded to 3 Cu of the surface; its sort is unchecked against measurements", "r²SCAN": 198.31, "RPBE": 198.37, "PBEsol": 198.39}, {"member": "bare Ir(111)", "note": "2p3/2 of Cl, bonded to 3 Ir of the surface; its sort is unchecked against measurements", "r²SCAN": 198.74, "RPBE": 198.83, "PBEsol": 198.88}, {"member": "bare Mo(110)", "note": "2p3/2 of Cl, bonded to 3 Mo of the surface; its sort is unchecked against measurements", "r²SCAN": 199.38, "RPBE": 199.42, "PBEsol": 199.46}, {"member": "bare Pt(111)", "note": "2p3/2 of Cl, bonded to 3 Pt of the surface; its own record has a doubt; its sort is unchecked against measurements", "r²SCAN": 198.45, "RPBE": 198.55, "PBEsol": 198.61}, {"member": "bare Rh(111)", "note": "2p3/2 of Cl, bonded to 3 Rh of the surface; its sort is unchecked against measurements", "r²SCAN": 198.54, "RPBE": 198.62}, {"member": "bare Ru(0001)", "note": "2p3/2 of Cl, bonded to 3 Ru of the surface; its sort is unchecked against measurements", "r²SCAN": 198.85, "RPBE": 198.92, "PBEsol": 198.98}, {"member": "bare Ta(110)", "note": "2p3/2 of Cl, bonded to 3 Ta of the surface; its sort is unchecked against measurements", "r²SCAN": 199.73, "RPBE": 199.74, "PBEsol": 199.76}, {"member": "bare TiN(100)", "note": "2p3/2 of Cl, bonded to Ti of the surface; its own record has a doubt; its sort is unchecked against measurements", "r²SCAN": 198.08, "RPBE": 198.05, "PBEsol": 198.03}, {"member": "bare W(110)", "note": "2p3/2 of Cl, bonded to 3 W of the surface; its sort is unchecked against measurements", "r²SCAN": 199.61, "RPBE": 199.65, "PBEsol": 199.69}], "agreement": {"margin": 0.1, "all methods": {"on_each_member's_sign": {"agree": 14, "disagree": 0}, "on_each_pair's_order": {"agree": 80, "disagree": 0, "too_close_to_tell": 11}}, "RPBE against r²SCAN": {"on_each_member's_sign": {"agree": 14, "disagree": 0}, "on_each_pair's_order": {"agree": 81, "disagree": 0, "too_close_to_tell": 10}, "mean_difference": 0.0536, "mean_absolute_difference_as_percent_of_the_mean_size": 0.0, "mean_absolute_difference_in_changes_between_members_as_percent_of_their_mean_size": 6.5}, "PBEsol against r²SCAN": {"on_each_member's_sign": {"agree": 13, "disagree": 0}, "on_each_pair's_order": {"agree": 70, "disagree": 0, "too_close_to_tell": 8}, "mean_difference": 0.0923, "mean_absolute_difference_as_percent_of_the_mean_size": 0.1, "mean_absolute_difference_in_changes_between_members_as_percent_of_their_mean_size": 9.9}}}, {"quantity": "shift from the substrate's own line, of a surface atom that the species has changed, in eV", "methods_and_checks": ["Plane-wave PAW DFT in VASP 6.6.1, as the difference of total energies with and without a core hole, corrected on a surface for the hole's periodic images. Each functional takes the same structure, which r²SCAN+rVV10 in our DFT code relaxed, mostly from a learned potential's proposal. Each element's binding energies are tied to one measured line, so the functionals' agreement on their size shows little, and it's their changes between members that test them. The runs have a frozen core, and on our test molecules r²SCAN's 2p shifts of Al, Si, P and S were on average 6 to 7% larger than all-electron PySCF's, by up to 0.6 eV, and some metals' were off by as large a share or more. A small shift whose initial- and final-state parts nearly cancel can be off by a larger one. A member with unlike atoms of an element gives the sort that its note names. Unless the quantity names an element, that atom can be of another element from one member to the next, as the one that binds comes first. Outside metals each face has its own zero, its vacuum level, so a change of binding energy between faces includes that of their potentials, and spectra wouldn't show it as it stands. Members can differ in their site and coverage, and their own records have the known errors."], "members": [{"member": "Mo(110), with half a layer of O in threefold hollows (2×1)", "note": "3d5/2 of surface Mo bonded to O and 10 Mo, and to Cl of the species; its own record has a doubt; its sort is unchecked against measurements", "r²SCAN": 0.2, "RPBE": 0.16, "PBEsol": 0.16}, {"member": "Ru(0001), with a quarter layer of O in hcp hollows (2×2)", "note": "3d5/2 of surface Ru bonded to 9 Ru, and to Cl of the species; its sort is unchecked against measurements", "r²SCAN": -0.28, "RPBE": -0.26, "PBEsol": -0.23}, {"member": "W(110), with half a layer of O in threefold hollows (2×1)", "note": "4f7/2 of surface W bonded to O and 10 W, and to Cl of the species; its sort is unchecked against measurements", "r²SCAN": 0.21, "RPBE": 0.19, "PBEsol": 0.19}, {"member": "bare Al(111)", "note": "2p3/2 of surface Al bonded to 6 Al, and to Cl of the species; its sort is unchecked against measurements", "r²SCAN": 0.37, "RPBE": 0.4, "PBEsol": 0.39}, {"member": "bare Co(0001)", "note": "2p3/2 of surface Co bonded to 9 Co, and to Cl of the species; its own record has a doubt; its sort is unchecked against measurements", "r²SCAN": -0.15, "RPBE": -0.2, "PBEsol": -0.2}, {"member": "bare Cu(111)", "note": "2p3/2 of surface Cu bonded to 9 Cu, and to Cl of the species; its sort is unchecked against measurements", "r²SCAN": -0.25, "RPBE": -0.26, "PBEsol": -0.25}, {"member": "bare Cu₂O(111)", "note": "1s of surface O bonded to 3 Cu, and to Hf of the species; its own record has a doubt; its sort is unchecked against measurements. Its energy was slow to settle, probably as electrons drifted into a level that the hole pulls down, so every functional's value may include some or all of that transfer.", "PBEsol": -0.17}, {"member": "bare GaAs(110)", "note": "2p3/2 of surface Ga bonded to 3 As, and to Cl of the species; its sort is unchecked against measurements", "HSE06": 0.15}, {"member": "bare GaN(10-10)", "note": "2p3/2 of surface Ga bonded to 3 N, and to Cl of the species; its sort is unchecked against measurements", "r²SCAN": 0.39, "HSE06": 0.42, "PBEsol": 0.36}, {"member": "bare Ge(100), with buckled dimers (p(2×2))", "note": "3d5/2 of surface Ge bonded to 3 Ge, and to Cl of the species; its sort is unchecked against measurements", "r²SCAN": 0.34, "HSE06": 0.38, "PBEsol": 0.29}, {"member": "bare InAs(110)", "note": "3d5/2 of surface In bonded to 3 As, and to Cl of the species; its sort is unchecked against measurements", "r²SCAN": 0.1, "HSE06": 0.11, "PBEsol": 0.09}, {"member": "bare InP(110)", "note": "3d5/2 of surface In bonded to 3 P, and to Cl of the species; its sort is unchecked against measurements", "r²SCAN": 0.07, "HSE06": 0.08, "PBEsol": 0.06}, {"member": "bare Ir(111)", "note": "4f7/2 of surface Ir bonded to 9 Ir, and to Cl of the species; its sort is unchecked against measurements", "r²SCAN": -0.4, "RPBE": -0.39, "PBEsol": -0.37}, {"member": "bare Mo(110)", "note": "3d5/2 of surface Mo bonded to 10 Mo, and to Cl and Hf of the species; its sort is unchecked against measurements", "RPBE": -0.13}, {"member": "bare Pt(111)", "note": "4f7/2 of surface Pt bonded to 9 Pt, and to Cl of the species; its own record has a doubt; its sort is unchecked against measurements", "r²SCAN": -0.11}, {"member": "bare Rh(111)", "note": "3d5/2 of surface Rh bonded to 9 Rh, and to Cl of the species; its sort is unchecked against measurements", "r²SCAN": -0.33, "RPBE": -0.33}, {"member": "bare Ru(0001)", "note": "3d5/2 of surface Ru bonded to 9 Ru, and to Cl of the species; its sort is unchecked against measurements", "r²SCAN": -0.26, "RPBE": -0.24, "PBEsol": -0.21}, {"member": "bare Si(100), with buckled dimers (p(2×2))", "note": "2p3/2 of surface Si bonded to 3 Si, and to Cl of the species; its sort is unchecked against measurements", "r²SCAN": 0.97, "HSE06": 1.0, "PBEsol": 0.87}, {"member": "bare Ta(110)", "note": "4f7/2 of surface Ta bonded to 10 Ta, and to Cl of the species; its sort is unchecked against measurements", "r²SCAN": 0.47, "RPBE": 0.43, "PBEsol": 0.44}, {"member": "bare TiN(100)", "note": "2p3/2 of surface Ti bonded to 5 N, and to Cl of the species; the mean of 3 at 0.01 and 1 at 0.53 in r²SCAN; its own record has a doubt; its sort is unchecked against measurements", "RPBE": 0.11, "PBEsol": 0.11}, {"member": "bare W(110)", "note": "4f7/2 of surface W bonded to 10 W, and to Cl and Hf of the species; its sort is unchecked against measurements", "RPBE": -0.13}, {"member": "bare anatase TiO₂(101)", "note": "1s of surface O bonded to 2 Ti, and to Hf of the species; its sort is unchecked against measurements", "r²SCAN": 0.21, "HSE06": 0.24, "PBEsol": 0.21}, {"member": "bare bixbyite In₂O₃(111)", "note": "3d5/2 of surface In bonded to 4 O, and to Cl of the species; its own record has a doubt; its sort is unchecked against measurements", "r²SCAN": 0.37, "HSE06": 0.38, "PBEsol": 0.35}, {"member": "bare hexagonal La₂O₃(0001)", "note": "1s of surface O bonded to 2 La, and to Hf of the species; its own record has a doubt; its sort is unchecked against measurements. Its energy was slow to settle, as La₂O₃'s is without a hole too.", "r²SCAN": 1.23, "HSE06": 1.29, "PBEsol": 1.05}, {"member": "bare monoclinic HfO₂(-111)", "note": "4f7/2 of surface Hf bonded to 6 O, and to Cl of the species; its own record has a doubt; its sort is unchecked against measurements", "r²SCAN": 0.09, "HSE06": 0.11, "PBEsol": 0.07}, {"member": "bare monoclinic ZrO₂(-111)", "note": "3d5/2 of surface Zr bonded to 6 O, and to Cl of the species; its sort is unchecked against measurements", "r²SCAN": 0.16, "HSE06": 0.18, "PBEsol": 0.13}, {"member": "bare rutile SnO₂(110)", "note": "3d5/2 of surface Sn bonded to 5 O, and to Cl of the species; the mean of 1 at 0.22 and 2 at 0.52 in r²SCAN; its sort is unchecked against measurements", "r²SCAN": 0.42, "HSE06": 0.42, "PBEsol": 0.39}, {"member": "bare rutile TiO₂(110)", "note": "2p3/2 of surface Ti bonded to 5 O, and to Cl of the species; its own record has a doubt; its sort is unchecked against measurements. Its energy was slow to settle, probably as electrons drifted into a level that the hole pulls down, so every functional's value may include some or all of that transfer.", "HSE06": 0.17, "PBEsol": 0.11}, {"member": "bare wurtzite ZnO(10-10)", "note": "2p3/2 of surface Zn bonded to 3 O, and to Cl of the species; its sort is unchecked against measurements", "r²SCAN": 0.41, "HSE06": 0.41, "PBEsol": 0.4}, {"member": "bare α-Al₂O₃(0001)", "note": "1s of surface O bonded to 3 Al, and to Hf of the species; its own record has a doubt; its sort is unchecked against measurements", "r²SCAN": 0.79, "HSE06": 0.85, "PBEsol": 0.77}, {"member": "bare β-Ga₂O₃(010)", "note": "2p3/2 of surface Ga bonded to 3 O, and to Cl of the species; the mean of 2 at 0.17 and 2 at 0.65 in r²SCAN; its own record has a doubt; its sort is unchecked against measurements", "r²SCAN": 0.41, "HSE06": 0.41, "PBEsol": 0.41}, {"member": "bare β-Si₃N₄(0001)", "note": "2p3/2 of surface Si bonded to 3 N, and to Cl of the species; the mean of 1 at -0.29 and 3 at 1.27 in r²SCAN; its own record has a doubt; its sort is unchecked against measurements", "r²SCAN": 0.88, "HSE06": 0.94, "PBEsol": 0.83}]}, {"quantity": "Hf 4f7/2 binding energy from the clean face's vacuum level, in eV", "methods_and_checks": ["Plane-wave PAW DFT in VASP 6.6.1, as the difference of total energies with and without a core hole, corrected on a surface for the hole's periodic images. Each functional takes the same structure, which r²SCAN+rVV10 in our DFT code relaxed, mostly from a learned potential's proposal. Each element's binding energies are tied to one measured line, so the functionals' agreement on their size shows little, and it's their changes between members that test them. The runs have a frozen core, and on our test molecules r²SCAN's 2p shifts of Al, Si, P and S were on average 6 to 7% larger than all-electron PySCF's, by up to 0.6 eV, and some metals' were off by as large a share or more. A small shift whose initial- and final-state parts nearly cancel can be off by a larger one. A member with unlike atoms of an element gives the sort that its note names. Unless the quantity names an element, that atom can be of another element from one member to the next, as the one that binds comes first. Outside metals each face has its own zero, its vacuum level, so a change of binding energy between faces includes that of their potentials, and spectra wouldn't show it as it stands. Members can differ in their site and coverage, and their own records have the known errors."], "members": [{"member": "bare Cu₂O(111)", "note": "4f7/2 of Hf in Cl3Hf, bonded to 3 Cl, and to 2 O of the surface; its own record has a doubt; its sort is unchecked against measurements. Its energy was slow to settle, probably as electrons drifted into a level that the hole pulls down, so every functional's value may include some or all of that transfer.", "r²SCAN": 21.47, "HSE06": 21.71, "PBEsol": 21.19}, {"member": "bare GaAs(110)", "note": "4f7/2 of Hf in Cl3Hf, bonded to 3 Cl, and to As of the surface; its own record has a doubt; its sort is unchecked against measurements. Its energy was slow to settle, probably as electrons drifted into a level that the hole pulls down, so every functional's value may include some or all of that transfer.", "r²SCAN": 22.13, "HSE06": 22.18, "PBEsol": 21.7}, {"member": "bare GaN(10-10)", "note": "4f7/2 of Hf in Cl3Hf, bonded to 3 Cl, and to 2 N and Ga of the surface; its own record has a doubt; its sort is unchecked against measurements. Its energy was slow to settle, probably as electrons drifted into a level that the hole pulls down, so every functional's value may include some or all of that transfer.", "r²SCAN": 22.09, "HSE06": 22.06, "PBEsol": 21.73}, {"member": "bare Ge(100), with buckled dimers (p(2×2))", "note": "4f7/2 of Hf in Cl3Hf, bonded to 3 Cl, and to 2 Ge of the surface; its own record has a doubt; its sort is unchecked against measurements. Its energy was slow to settle, probably as electrons drifted into a level that the hole pulls down, so every functional's value may include some or all of that transfer.", "r²SCAN": 21.41, "HSE06": 21.38, "PBEsol": 21.03}, {"member": "bare InAs(110)", "note": "4f7/2 of Hf in Cl3Hf, bonded to 3 Cl, and to As of the surface; its own record has a doubt; its sort is unchecked against measurements. Its energy was slow to settle, probably as electrons drifted into a level that the hole pulls down, so every functional's value may include some or all of that transfer.", "r²SCAN": 21.9, "HSE06": 21.93, "PBEsol": 21.48}, {"member": "bare InP(110)", "note": "4f7/2 of Hf in Cl3Hf, bonded to 3 Cl, and to P of the surface; its own record has a doubt; its sort is unchecked against measurements. Its energy was slow to settle, probably as electrons drifted into a level that the hole pulls down, so every functional's value may include some or all of that transfer.", "r²SCAN": 22.13, "HSE06": 22.17, "PBEsol": 21.71}, {"member": "bare Si(100), with buckled dimers (p(2×2))", "note": "4f7/2 of Hf in Cl3Hf, bonded to 3 Cl, and to 2 Si of the surface; its own record has a doubt; its sort is unchecked against measurements. Its energy was slow to settle, probably as electrons drifted into a level that the hole pulls down, so every functional's value may include some or all of that transfer.", "r²SCAN": 21.4, "HSE06": 21.36, "PBEsol": 21.07}, {"member": "bare anatase TiO₂(101)", "note": "4f7/2 of Hf in Cl3Hf, bonded to 3 Cl, and to 3 O of the surface; its sort is unchecked against measurements", "r²SCAN": 22.49, "HSE06": 22.53, "PBEsol": 22.07}, {"member": "bare bixbyite In₂O₃(111)", "note": "4f7/2 of Hf in Cl3Hf, bonded to 3 Cl, and to 2 O of the surface; its own record has a doubt; its sort is unchecked against measurements", "r²SCAN": 21.64, "HSE06": 21.61, "PBEsol": 21.29}, {"member": "bare hexagonal La₂O₃(0001)", "note": "4f7/2 of Hf in Cl3Hf, bonded to 3 Cl, and to 2 O of the surface; its own record has a doubt; its sort is unchecked against measurements. Its energy was slow to settle, as La₂O₃'s is without a hole too.", "r²SCAN": 20.8, "HSE06": 20.85, "PBEsol": 20.46}, {"member": "bare monoclinic HfO₂(-111)", "note": "4f7/2 of Hf in Cl3Hf, bonded to 3 Cl, and to 2 O of the surface; its own record has a doubt; its sort is unchecked against measurements", "r²SCAN": 22.23, "HSE06": 22.25, "PBEsol": 21.85}, {"member": "bare monoclinic ZrO₂(-111)", "note": "4f7/2 of Hf in Cl3Hf, bonded to 3 Cl, and to 2 O of the surface; its sort is unchecked against measurements", "r²SCAN": 22.11, "HSE06": 22.15, "PBEsol": 21.74}, {"member": "bare rutile SnO₂(110)", "note": "4f7/2 of Hf in Cl3Hf, bonded to 3 Cl, and to 3 O of the surface; its sort is unchecked against measurements", "r²SCAN": 23.55, "HSE06": 23.63, "PBEsol": 22.99}, {"member": "bare rutile TiO₂(110)", "note": "4f7/2 of Hf in Cl3Hf, bonded to 3 Cl, and to 3 O of the surface; its sort is unchecked against measurements", "r²SCAN": 22.56, "HSE06": 22.61, "PBEsol": 22.11}, {"member": "bare wurtzite ZnO(10-10)", "note": "4f7/2 of Hf in Cl3Hf, bonded to 3 Cl, and to 2 O of the surface; its own record has a doubt; its sort is unchecked against measurements. Its energy was slow to settle, probably as electrons drifted into a level that the hole pulls down, so every functional's value may include some or all of that transfer.", "r²SCAN": 22.64, "HSE06": 22.72, "PBEsol": 22.2}, {"member": "bare α-Al₂O₃(0001)", "note": "4f7/2 of Hf in Cl3Hf, bonded to 3 Cl, and to 3 O of the surface; its own record has a doubt; its sort is unchecked against measurements", "r²SCAN": 22.41, "HSE06": 22.42, "PBEsol": 22.01}, {"member": "bare β-Ga₂O₃(010)", "note": "4f7/2 of Hf in Cl3Hf, bonded to 3 Cl, and to 2 O of the surface; its own record has a doubt; its sort is unchecked against measurements", "r²SCAN": 22.99, "HSE06": 23.01, "PBEsol": 22.58}, {"member": "bare β-Si₃N₄(0001)", "note": "4f7/2 of Hf in Cl3Hf, bonded to 3 Cl, and to 3 N of the surface; its own record has a doubt; its sort is unchecked against measurements. Its energy was slow to settle, probably as electrons drifted into a level that the hole pulls down, so every functional's value may include some or all of that transfer.", "r²SCAN": 22.86, "HSE06": 22.9, "PBEsol": 22.45}], "agreement": {"margin": 0.1, "all methods": {"on_each_member's_sign": {"agree": 18, "disagree": 0}, "on_each_pair's_order": {"agree": 136, "disagree": 0, "too_close_to_tell": 17}}, "HSE06 against r²SCAN": {"on_each_member's_sign": {"agree": 18, "disagree": 0}, "on_each_pair's_order": {"agree": 137, "disagree": 0, "too_close_to_tell": 16}, "mean_difference": 0.0367, "mean_absolute_difference_as_percent_of_the_mean_size": 0.2, "mean_absolute_difference_in_changes_between_members_as_percent_of_their_mean_size": 8.1}, "PBEsol against r²SCAN": {"on_each_member's_sign": {"agree": 18, "disagree": 0}, "on_each_pair's_order": {"agree": 137, "disagree": 0, "too_close_to_tell": 16}, "mean_difference": -0.397, "mean_absolute_difference_as_percent_of_the_mean_size": 1.8, "mean_absolute_difference_in_changes_between_members_as_percent_of_their_mean_size": 8.5}}}, {"quantity": "Cl 2p3/2 binding energy from the clean face's vacuum level, in eV", "methods_and_checks": ["Plane-wave PAW DFT in VASP 6.6.1, as the difference of total energies with and without a core hole, corrected on a surface for the hole's periodic images. Each functional takes the same structure, which r²SCAN+rVV10 in our DFT code relaxed, mostly from a learned potential's proposal. Each element's binding energies are tied to one measured line, so the functionals' agreement on their size shows little, and it's their changes between members that test them. The runs have a frozen core, and on our test molecules r²SCAN's 2p shifts of Al, Si, P and S were on average 6 to 7% larger than all-electron PySCF's, by up to 0.6 eV, and some metals' were off by as large a share or more. A small shift whose initial- and final-state parts nearly cancel can be off by a larger one. A member with unlike atoms of an element gives the sort that its note names. Unless the quantity names an element, that atom can be of another element from one member to the next, as the one that binds comes first. Outside metals each face has its own zero, its vacuum level, so a change of binding energy between faces includes that of their potentials, and spectra wouldn't show it as it stands. Members can differ in their site and coverage, and their own records have the known errors."], "members": [{"member": "bare Cu₂O(111)", "note": "2p3/2 of Cl, bonded to Cu of the surface; its own record has a doubt; its sort is unchecked against measurements. Its energy was slow to settle, probably as electrons drifted into a level that the hole pulls down, so every functional's value may include some or all of that transfer.", "r²SCAN": 202.44, "HSE06": 202.32, "PBEsol": 202.57}, {"member": "bare GaAs(110)", "note": "2p3/2 of Cl, bonded to Ga of the surface; its sort is unchecked against measurements", "r²SCAN": 202.87, "HSE06": 202.82, "PBEsol": 202.89}, {"member": "bare GaN(10-10)", "note": "2p3/2 of Cl, bonded to Ga of the surface; its sort is unchecked against measurements", "r²SCAN": 203.08, "HSE06": 203.0, "PBEsol": 203.15}, {"member": "bare Ge(100), with buckled dimers (p(2×2))", "note": "2p3/2 of Cl in Cl3Hf, bonded to Hf, and to Ge of the surface; its sort is unchecked against measurements", "r²SCAN": 204.19, "HSE06": 204.16, "PBEsol": 204.11}, {"member": "bare InAs(110)", "note": "2p3/2 of Cl, bonded to In of the surface; its sort is unchecked against measurements", "r²SCAN": 202.41, "HSE06": 202.35, "PBEsol": 202.44}, {"member": "bare InP(110)", "note": "2p3/2 of Cl, bonded to In of the surface; its sort is unchecked against measurements", "r²SCAN": 202.56, "HSE06": 202.5, "PBEsol": 202.59}, {"member": "bare Si(100), with buckled dimers (p(2×2))", "note": "2p3/2 of Cl, bonded to Si of the surface; its sort is unchecked against measurements", "r²SCAN": 204.03, "HSE06": 203.97, "PBEsol": 203.95}, {"member": "bare anatase TiO₂(101)", "note": "2p3/2 of Cl, bonded to Ti of the surface; its sort is unchecked against measurements", "r²SCAN": 203.16, "HSE06": 203.19, "PBEsol": 203.23}, {"member": "bare bixbyite In₂O₃(111)", "note": "2p3/2 of Cl, bonded to 2 In of the surface; its own record has a doubt; its sort is unchecked against measurements", "r²SCAN": 203.54, "HSE06": 203.51, "PBEsol": 203.56}, {"member": "bare hexagonal La₂O₃(0001)", "note": "2p3/2 of Cl, bonded to 3 La of the surface; its own record has a doubt; its sort is unchecked against measurements. Its energy was slow to settle, as La₂O₃'s is without a hole too.", "r²SCAN": 202.44, "HSE06": 202.47, "PBEsol": 202.51}, {"member": "bare monoclinic HfO₂(-111)", "note": "2p3/2 of Cl in Cl3Hf, bonded to Hf, and to Hf of the surface; its own record has a doubt; its sort is unchecked against measurements", "r²SCAN": 203.94, "HSE06": 203.98, "PBEsol": 203.97}, {"member": "bare monoclinic ZrO₂(-111)", "note": "2p3/2 of Cl, bonded to 2 Zr of the surface; its sort is unchecked against measurements", "r²SCAN": 203.16, "HSE06": 203.18, "PBEsol": 203.24}, {"member": "bare rutile SnO₂(110)", "note": "2p3/2 of Cl, bonded to Sn of the surface; its sort is unchecked against measurements", "r²SCAN": 204.2, "HSE06": 204.28, "PBEsol": 204.09}, {"member": "bare rutile TiO₂(110)", "note": "2p3/2 of Cl in Cl3Hf, bonded to Hf, and to Ti of the surface; its sort is unchecked against measurements", "r²SCAN": 204.35, "HSE06": 204.44, "PBEsol": 204.32}, {"member": "bare wurtzite ZnO(10-10)", "note": "2p3/2 of Cl, bonded to 2 Zn of the surface; its sort is unchecked against measurements", "r²SCAN": 203.55, "HSE06": 203.5, "PBEsol": 203.59}, {"member": "bare α-Al₂O₃(0001)", "note": "2p3/2 of Cl in Cl3Hf, bonded to Hf, and to Al of the surface; the mean of 1 at 204.19 and 1 at 204.76 in r²SCAN; its own record has a doubt; its sort is unchecked against measurements", "r²SCAN": 204.48, "HSE06": 204.47, "PBEsol": 204.5}, {"member": "bare β-Ga₂O₃(010)", "note": "2p3/2 of Cl, bonded to 2 Ga of the surface; its own record has a doubt; its sort is unchecked against measurements", "r²SCAN": 205.39, "HSE06": 205.41, "PBEsol": 205.36}, {"member": "bare β-Si₃N₄(0001)", "note": "2p3/2 of Cl, bonded to Si of the surface; its own record has a doubt; its sort is unchecked against measurements", "r²SCAN": 204.31, "HSE06": 204.26, "PBEsol": 204.35}], "agreement": {"margin": 0.1, "all methods": {"on_each_member's_sign": {"agree": 18, "disagree": 0}, "on_each_pair's_order": {"agree": 138, "disagree": 0, "too_close_to_tell": 15}}, "HSE06 against r²SCAN": {"on_each_member's_sign": {"agree": 18, "disagree": 0}, "on_each_pair's_order": {"agree": 139, "disagree": 0, "too_close_to_tell": 14}, "mean_difference": -0.0161, "mean_absolute_difference_as_percent_of_the_mean_size": 0.0, "mean_absolute_difference_in_changes_between_members_as_percent_of_their_mean_size": 6.6}, "PBEsol against r²SCAN": {"on_each_member's_sign": {"agree": 18, "disagree": 0}, "on_each_pair's_order": {"agree": 141, "disagree": 0, "too_close_to_tell": 12}, "mean_difference": 0.0178, "mean_absolute_difference_as_percent_of_the_mean_size": 0.0, "mean_absolute_difference_in_changes_between_members_as_percent_of_their_mean_size": 7.0}}}]}